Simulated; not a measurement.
{"formula": "C10H8CoN6O4S2", "space_group": "P-1", "property": "relaxed structure and formation energy", "method": {"name": "r²SCAN+rVV10", "program": "dft", "known_error": "On molecular and organic crystals with hydrogen in our tests, none with a Hubbard U, it put 14 formation energies 0.1 eV per atom below their measured enthalpies, and made volumes 5% too small, on average. Its competing phases and elements may have used one too. Put on one zero, their energies agreed within 0.13 meV per atom in nine of ten, but about one magnetic run in fifty ended in another state."}, "notes": ["The hull is built from a list of measured and predicted phases of these elements, in the same method. Most of those were relaxed by a learned potential and then loosely by DFT, which in a few left the potential's cell as it was.", "In our tests the cohesive energies of 22 transition metals missed by 0.4 eV per atom on average, and a compound carries its elements' errors in proportion.", "The formation energy leaves out zero-point energy, which matters with so much hydrogen.", "An organic compound can lie far above the hull and still keep, since its bonds change only over high barriers.", "The groups are judged by their atoms' distances, and leave out bonds to metals.", "A label such as C1 counts that element's sites, in the structure's order.", "Our list of phases has no other structure of this formula, so none was compared.", "Its gap is called direct or indirect in the zone of the magnetic cell, which is twice as large as the crystal's primitive cell and folds its bands.", "Without a U, the gap in r²SCAN+rVV10 of a compound with moments on an open d shell can be several times too narrow.", "r²SCAN+rVV10 can choose the wrong magnetic order, or give one to a crystal that really has none."], "values": {"formation_energy_eV_per_atom": -0.015, "energy_above_hull_meV_per_atom": 480, "cohesive_energy_eV_per_atom": 4.76, "band_gap_eV": 0.94, "gap_is_direct": false, "least_direct_gap_eV": 1.06, "density_g_per_cm3": 1.97, "volume_Å3_per_atom": 10.87, "magnetic_order": "antiferromagnetic", "kind_of_order_is_decided_in_this_method": true, "net_moment_μB_per_formula_unit": 0.0, "covalent_groups_of_non_metals_per_formula_unit": {"CNS": 2, "C4H4N2O2": 2}, "dimensions_of_bonding": 2, "is_polar": false, "nearest_neighbours_Å": {"C–H": 1.08, "C–N": 1.18, "O–N": 1.3, "C–S": 1.61, "Co–N": 2.0}, "neighbours": {"Co": "2 N at 2.00 Å and 4 O (2 at 2.10 and 2 at 2.11 Å) [CoN₂O₄ octahedron, angles 87 to 93°]", "C1": "1 N at 1.18 Å and 1 S at 1.61 Å (N–C–S 179°)", "C2, C3, C4 and C5": "1 H at 1.08 Å, 1 N at 1.35 to 1.36 Å and 1 C at 1.37 Å (N–C–C 120 to 121°)", "O1 and O2": "1 N at 1.30 Å and 1 Co at 2.10 to 2.11 Å (N–O–Co 115 to 123°)", "N1 and N3": "1 O at 1.30 Å and 2 C at 1.35 to 1.36 Å", "N2": "1 C at 1.18 Å and 1 Co at 2.00 Å (C–N–Co 164°)", "H1, H2, H3 and H4": "1 C at 1.08 Å", "S": "1 C at 1.61 Å"}, "lowest_mixture_of_other_formulas": [{"formula": "NH4HCO3", "space_group": "Pccn", "share_of_atoms": 0.323, "formation_energy_eV_per_atom": -0.965, "structure_is_from": "the Materials Project"}, {"formula": "C", "share_of_atoms": 0.274}, {"formula": "NH4CH2O2N", "space_group": "Ibam", "share_of_atoms": 0.177, "formation_energy_eV_per_atom": -0.731, "structure_is_from": "the Materials Project"}, {"formula": "N2", "space_group": "P4_2/mnm", "share_of_atoms": 0.129, "formation_energy_eV_per_atom": -0.047, "structure_is_from": "the Materials Project"}, {"formula": "CoS2", "space_group": "Pa-3", "share_of_atoms": 0.097, "formation_energy_eV_per_atom": -0.504, "structure_is_from": "the Materials Project"}], "energy_above_that_mixture_meV_per_atom": 480}, "measured": ["Measured at an unlisted temperature: a = 6.892 Å, b = 7.153 Å, c = 8.107 Å, α = 82.49°, β = 67.26° and γ = 74.06° (Sun et al., Chemical Communications, 2001; COD 7114820). The relaxed volume is 4.9% smaller. In the measured cell, the relaxed fractional coordinates put every atom but H within 0.13 Å of its measured place, and every H within 0.31 Å. A measured place of H is often rough, above all where it was found with X-rays, which hardly see H and put it too near the atom that it is bonded to.", "Measured: volume 11.43 Å³/atom (293 K, diffraction)."], "structure": {"cell": {"a": 6.831, "b": 6.985, "c": 7.998, "alpha": 83.85, "beta": 65.76, "gamma": 75.52}, "sites": [["Co", "1a", 0, 0, 0], ["C", "2i", 0.1689, 0.2953, 0.6756], ["C", "2i", 0.1898, 0.9072, 0.5187], ["C", "2i", 0.1962, 1.0053, 0.3597], ["C", "2i", 0.3402, 0.5448, 0.9332], ["C", "2i", 0.4261, 0.3526, 0.9655], ["O", "2i", 0.0121, 0.181, 0.1867], ["O", "2i", 0.3375, 0.8769, 0.9367], ["N", "2i", 0.0064, 0.0957, 0.3411], ["N", "2i", 0.0874, 0.2102, 0.8132], ["N", "2i", 0.4145, 0.6924, 0.9681], ["H", "2i", 0.2159, 0.5877, 0.8771], ["H", "2i", 0.3361, 0.8318, 0.5414], ["H", "2i", 0.3479, 0.0172, 0.2449], ["H", "2i", 0.3681, 0.2308, 0.9436], ["S", "2i", 0.2848, 0.4081, 0.4873]], "relaxed_in": "r²SCAN+rVV10", "before_relaxation": {"source": "a measured one from the Crystallography Open Database", "space_group": "P-1", "cell": {"a": 6.892, "b": 7.153, "c": 8.107, "alpha": 82.49, "beta": 67.26, "gamma": 74.06}, "sites": [["Co", "1a", 0, 0, 0], ["C", "2i", 0.1616, 0.297, 0.6817], ["C", "2i", 0.1811, 0.91, 0.5343], ["C", "2i", 0.196, 0.9999, 0.3713], ["C", "2i", 0.3419, 0.5453, 0.9315], ["C", "2i", 0.4257, 0.3561, 0.9708], ["O", "2i", 0.0294, 0.1693, 0.1798], ["O", "2i", 0.3394, 0.8724, 0.9225], ["N", "2i", 0.0149, 0.0877, 0.3384], ["N", "2i", 0.077, 0.2155, 0.8124], ["N", "2i", 0.4163, 0.6884, 0.961], ["H", "2i", 0.2333, 0.5753, 0.8842], ["H", "2i", 0.3063, 0.8477, 0.5566], ["H", "2i", 0.3314, 0.0001, 0.2834], ["H", "2i", 0.3737, 0.2576, 0.9505], ["S", "2i", 0.2842, 0.4083, 0.4997]]}}, "notes_on_the_results": {"notes": ["DFT reaches this structure both by itself and after a learned potential has taken the relaxation's first steps. No distortion of lower symmetry was looked for, except any that an order of spins or orbitals brings, so the crystal may be unstable against one.", "The strongest bonds, judged by their lengths, form layers, and the shortest contact between those is O–H at 2.30 Å. Between atoms other than H it is C–O at 3.11 Å.", "The formation energy is relative to ferromagnetic fcc Co (lower in r²SCAN+rVV10 than its usual form), graphite, O₂ molecules, N₂ molecules, H₂ molecules and orthorhombic S₈."]}, "run_times": {"relaxation_and_ground_state": ["The learned potential PET-OMat, first guess at the structure, which DFT may not use (31 atoms): 15 s on 4 vCPUs (Intel Xeon).", "r²SCAN+rVV10 single point, 16 runs: from 9 s (31 atoms, 75 k-points, light settings) to 44 s (31 atoms, 144 k-points, spin-polarised) on 16 vCPUs (AMD EPYC), summing to 6.3 min.", "r²SCAN+rVV10 relaxation, 9 runs: from 27 s (31 atoms, 75 k-points, spin-polarised, 2 steps) to 2.1 min (62 atoms, 72 k-points, spin-polarised, 5 steps) on 16 vCPUs (AMD EPYC), summing to 7.7 min.", "r²SCAN+rVV10 single point with band energies, 3 runs (62 atoms, 72 k-points, spin-polarised): from 86 s (bands at 30 k-points) to 2.5 min (bands at 129 k-points) on 16 vCPUs (AMD EPYC), summing to 5.6 min.", "Together these used 5.3 vCPU-hours."]}}